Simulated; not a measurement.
{"property": "XPS core-level shifts at a defect", "host": "wurtzite GaN", "formula": "GaN", "space_group": "P6_3mc", "defect": "Ca on a site of Ga next to Sc on a site of Ga", "symbol": "Ca_Ga–Sc_Ga(-1)", "charge": -1, "series": ["Core-level shifts of Ca in wurtzite GaN", "Core-level shifts of Sc in wurtzite GaN", "Core-level shifts of the host's atoms around a guest on a site of Ga next to Sc on a site of Ga in wurtzite GaN"], "method": "Every value is calculated by DFT, and not measured, in the plane-wave PAW program VASP 6.6.1. The cell has 156 sites, on a lattice from r²SCAN in our DFT code, with one mean-value k-point, a cutoff of 410 eV, a finer grid for the density than usual and the PAW files Ca_sv, Ga_d_GW, N and Sc_sv. The start is the lowest state of this charge in an earlier search of many sites, shapes and spins, in r²SCAN and HSE06. Its relaxation is in the meta-GGA r²SCAN, as a closed shell. That state's bonds, charges and core levels are used to choose at most three atoms, within 5.5 Å of the defect. On that structure, r²SCAN, the screened hybrid HSE06 and the GGA PBEsol give each one's binding energy as the difference of two total energies (ΔSCF), without and with a whole core hole. Its electron leaves the cell, the valence electrons relax, and the atoms and the other core electrons are held. The hole has no spin, and there is no spin–orbit coupling. Such an energy holds a constant of the PAW file, so only its shift is given, from a reference in the same supercell. Our own code aligns each cell with the perfect one by its far atoms' core levels, and takes out the potential of a charged defect's images, as Kumagai and Oba's point charges (Phys. Rev. B 89, 195205) in the crystal's calculated static permittivity. Bader charges are from critic2, with the smooth valence density summed in the whole density's basins, so they can differ from all-electron ones. The warm-ups start from neutral atoms' density, which in a charged cell draws a harmless warning from VASP's mixer (BRMIX).", "definitions": "A positive shift is to a higher binding energy. It's that between two peaks of one sample, with one Fermi level, in the limit of few defects. A defect that moves the Fermi level also moves all the peaks together, which isn't counted. A charged defect's own potential is counted, with no screening by free carriers or by a nearby defect of the other sign. The initial-state part is from the Kohn–Sham core level in the ground state, and the screening part is the rest, which is negative where the electrons screen the hole better than at the reference. The final state is the one that an SCF with a closed shell reached, and there are no satellites, widths or intensities. Few atoms lie beside a dilute defect, so a shift doesn't show that its peak could be seen. A small v is a vacancy.", "lab_check": "This method missed its lab check, whose mark was a mean miss of 25%. On 36 shifts of a host's atom with one or two known bonds changed, r²SCAN's mean miss was 0.63 eV, or 56% of the measured shifts' mean size (59% in HSE06 and 52% in PBEsol). Of the 34 that were measured at 0.3 eV or more, it gave 33 the right sign and 1 almost no shift, but it gave the smaller shift of Si–H in silicon the wrong sign. All are lines of O, C, Si, Ge or As, so no metal's line was checked, and none was measured at a lone defect in a bulk crystal. They are of the same bond at a surface, at an interface or in a film, where its strain, screening and charge differ. Our shift was too large in 13 of the 14 where our defect was charged (mostly O–H), and too small in 15 of the 22 where it was neutral. On 6 shifts between two forms of a guest, mostly in heavily doped or implanted samples, r²SCAN's mean miss was 2.55 eV (89%), with every sign right. Most of that miss is from two shifts in SiO₂ between forms of opposite charge, which it made about 2.5 times too large.", "known_error": "In our tests in r²SCAN, a cell about twice as large moved 35 shifts at 16 charged defects by a mean 0.02 eV (1.5% of their mean size) and at most 0.08, and 12 shifts at 6 neutral ones by a mean 0.04 eV (6%) and at most 0.15, at a deep defect in silicon. A cutoff of 600 eV with harder PAW files for the light elements moved 20 shifts by a mean 0.01 eV (0.7%). Like atoms' core levels in the perfect cells differ by up to 0.04 eV, and mostly by under 0.01, so a shift of under 0.1 eV means little. Searching 61 defects again, with three times the random moves, found a lower state at 7 of their 183 stable charges (4%).", "lines": [{"line": "Ca 2p", "atom": "Ca1", "which": "the defect's own Ca", "neighbours_in_r²SCAN": "4 N at 2.22 to 2.24 Å", "Bader_charge_in_r²SCAN_e": 1.42, "against": "the line of Ca_Ga(-1) in the same crystal", "shift_eV": {"r²SCAN": 0.04, "HSE06": 0.04, "PBEsol": 0.04}, "agreement_between_methods": "The three methods agree that it's within 0.1 eV of zero. They span 0.00 eV.", "parts_in_r²SCAN_eV": {"initial_state": 0.06, "screening": -0.02}, "alignment_and_images_included_in_r²SCAN_eV": 0.01, "reference_sites_in_r²SCAN": [{"neighbours": "4 N at 2.22 to 2.24 Å", "Bader_charge_e": 1.43}]}, {"line": "Sc 2p", "atom": "Sc2", "which": "the defect's own Sc", "neighbours_in_r²SCAN": "4 N at 2.00 to 2.09 Å", "Bader_charge_in_r²SCAN_e": 1.85, "against": "the line of Sc_Ga(0) in the same crystal", "shift_eV": {"r²SCAN": -0.65, "HSE06": -0.66, "PBEsol": -0.64}, "agreement_between_methods": "The three methods agree on the sign. They span 0.02 eV, or 3% of their mean size.", "parts_in_r²SCAN_eV": {"initial_state": -0.65, "screening": 0.0}, "alignment_and_images_included_in_r²SCAN_eV": -0.32, "reference_sites_in_r²SCAN": [{"neighbours": "4 N at 2.06 to 2.07 Å", "Bader_charge_e": 1.87}]}, {"line": "N 1s", "atom": "N3", "which": "the N whose bonds the defect changes most, or one of several such, which is on or near a site of its own, 2.0 Å from the nearest part of the defect", "neighbours_in_r²SCAN": "2 Ga at 1.89 Å, 1 Sc at 2.00 Å and 1 Ca at 2.23 Å", "Bader_charge_in_r²SCAN_e": -1.7, "against": "the line of N in the perfect crystal", "shift_eV": {"r²SCAN": -1.56, "HSE06": -1.59, "PBEsol": -1.52}, "agreement_between_methods": "The three methods agree on the sign. They span 0.07 eV, or 4% of their mean size.", "parts_in_r²SCAN_eV": {"initial_state": -1.64, "screening": 0.08}, "alignment_and_images_included_in_r²SCAN_eV": -0.31, "reference_sites_in_r²SCAN": [{"neighbours": "4 Ga at 1.95 Å", "Bader_charge_e": -1.61}]}], "structure_in_r²SCAN": {"shape": "One Ca lies on a 4-fold site of Ga, with 4 N at 2.22 to 2.24 Å. One Sc lies on a 4-fold site of Ga, with 4 N at 2.00 to 2.09 Å. Those two atoms are 3.27 Å apart.", "largest_force_eV_per_Å": 0.02, "triplet_above_the_closed_shell_at_this_structure_and_k_point_eV": 3.15, "nearest_and_most_shifted_atoms": {"columns": "atom, x, y and z (Å from the defect's middle), Bader charge (e), and initial-state shift (eV; Ca 2p, Ga 2p, N 1s and Sc 2p) from its own site in the perfect crystal, or for one of the defect's own atoms from its reference", "rows": ["Ca1 0.822 -0.472 1.333 +1.42 +0.06", "Sc2 -0.822 0.472 -1.333 +1.85 -0.65", "N3 -1.022 0.585 0.656 -1.70 -1.64", "N4 -0.780 2.448 -1.915 -1.67 -0.81", "N5 -2.516 -0.546 -1.919 -1.67 -0.82", "N6 0.936 -0.535 -1.844 -1.69 -0.72", "N7 2.652 0.585 0.642 -1.67 -1.41", "N8 0.812 -2.584 0.640 -1.68 -1.40", "N9 0.810 -0.468 3.569 -1.67 -1.31", "N10 -0.773 0.446 -4.393 -1.63 -0.06", "Ga11 -0.768 2.333 -3.838 +1.60 -0.25", "Ga12 -2.412 -0.494 -3.841 +1.60 -0.24", "Ga13 0.854 -0.487 -3.794 +1.60 -0.19", "Ga14 -2.384 3.251 -1.214 +1.61 -0.28", "Ga15 -4.013 0.441 -1.219 +1.61 -0.28", "Ga16 2.493 0.467 -1.239 +1.60 -0.53"]}, "references": {"Ca_Ga(-1)": "One Ca lies on a 4-fold site of Ga, with 4 N at 2.22 to 2.24 Å.", "Sc_Ga(0)": "One Sc lies on a 4-fold site of Ga, with 4 N at 2.06 to 2.07 Å."}, "primitive_cell_Å": ["3.1839 0.0000 0.0000", "-1.5920 2.7574 0.0000", "0.0000 0.0000 5.1846"], "supercell_matrix": [[3, -1, 1], [-2, -3, 2], [1, -2, -2]], "nearest_image_Å": 12.6}, "run_times": ["r²SCAN relaxation in VASP, with core levels and a triplet's single point, 3 runs (156 atoms): 599 to 1,257 s each on 16 vCPUs (AMD EPYC).", "r²SCAN relaxation of the perfect cell in VASP, with core levels (156 atoms): 701 s on 16 vCPUs (AMD EPYC).", "r²SCAN single point in VASP, and its Bader charges in critic2, 4 runs (156 atoms): 464 to 610 s each on 16 vCPUs (AMD EPYC).", "r²SCAN single points without a core hole and with each, in VASP, from a semilocal warm-up, 4 runs (156 atoms): 970 to 3,265 s each on 16 vCPUs (AMD EPYC, Intel Xeon).", "HSE06 single point without a core hole, in VASP, from a semilocal warm-up, 4 runs (156 atoms): 2,144 to 3,052 s each on 16 vCPUs (AMD EPYC).", "HSE06 single point with a core hole, in VASP, from a semilocal warm-up, 6 runs (156 atoms): 1,786 to 3,535 s each on 16 vCPUs (AMD EPYC, Intel Xeon).", "PBEsol single points without a core hole and with each, in VASP, from a semilocal warm-up, 4 runs (156 atoms): 424 to 1,414 s each on 16 vCPUs (AMD EPYC).", "PBEsol single point without a core hole, in VASP, from a semilocal warm-up (156 atoms): 181 s on 16 vCPUs (Intel Xeon)."]}